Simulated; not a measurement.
{"formula": "Cs2Zn3S4", "space_group": "Ibam", "property": "Seebeck coefficient against doping and temperature", "of": {"carriers": "electrons"}, "method": {"name": "Boltzmann equation at a constant relaxation time, on r²SCAN's bands with spin–orbit coupling and without rVV10", "program": "The DFT code and BoltzTraP2 26.3.1", "known_error": "In our only tests with gaps over 1 eV in r²SCAN, on three oxides and TiCoSb, whose gaps reach 2.2 eV, it fell short of all 14 measured coefficients, typically by a third. Our checks add no k-points between the lines that a note describes, so a value can occasionally be off by several times what they show, above all where many bands cross near an edge, as in a supercell."}, "notes": ["Each mass is that of one parabolic band with as many electrons and the same conductivity or Seebeck coefficient.", "The values without an axis are for grains of all orientations side by side.", "While one sign of carrier conducts, the coefficient depends on how the relaxation time changes with energy, and not on its length. The second set of values has scattering in proportion to the density of states, which in doped crystals missed measurements by more, nearly always falling short, and sometimes had the wrong sign.", "Doping only moves the Fermi level in the static crystal's bands, which is crude at 10²¹ per cm³. Phonon drag and polarons are left out, and whether the crystal can be so doped or so heated isn't calculated.", "The remaining notes are on the crystal's structure and ground state.", "The gap in r²SCAN+rVV10 is typically 20 to 30% too narrow, by our tests."], "structure": {"cell": {"a": 5.785, "b": 11.265, "c": 13.848}, "sites": [["Cs", "8j", 0.2337, 0.3796, 0], ["Zn", "4a", 0, 0, 0.25], ["Zn", "8g", 0, 0.2743, 0.25], ["S", "16k", 0.2213, 0.1329, 0.1561]], "relaxed_in": "r²SCAN+rVV10", "starting_structure": "a calculated one from the Materials Project"}, "values": {"net_doping_per_cm3": [1e+18, 1e+19, 1e+20, 1e+21], "seebeck_coefficient_microvolt_per_K": {"300 K": [-422, -233, -87, -30], "600 K": [-529, -334, -162, -62], "900 K": [-599, -403, -219, -90]}, "seebeck_coefficient_with_scattering_by_density_of_states_microvolt_per_K": {"300 K": [-350, -171, -47, 1], "600 K": [-455, -262, -94, -4], "900 K": [-515, -319, -137, -14]}, "seebeck_coefficient_by_axis_microvolt_per_K": {"a": {"300 K": [-420, -231, -86, -37], "600 K": [-529, -334, -163, -74], "900 K": [-604, -408, -227, -103]}, "b": {"300 K": [-421, -232, -87, -39], "600 K": [-532, -337, -168, -72], "900 K": [-608, -412, -230, -97]}, "c": {"300 K": [-425, -235, -88, -4], "600 K": [-527, -331, -154, -25], "900 K": [-584, -387, -199, -54]}}, "conductivity_over_relaxation_time_1e18_per_ohm_m_s": {"300 K": [0.074, 0.72, 6.5, 48], "600 K": [0.066, 0.66, 6.1, 46], "900 K": [0.06, 0.59, 5.7, 42]}, "conductivity_over_relaxation_time_by_axis_1e18_per_ohm_m_s": {"a": {"300 K": [0.075, 0.73, 6.4, 52], "600 K": [0.066, 0.66, 6.1, 51], "900 K": [0.06, 0.6, 5.8, 48]}, "b": {"300 K": [0.074, 0.72, 6.4, 57], "600 K": [0.066, 0.66, 6.2, 55], "900 K": [0.061, 0.61, 5.9, 51]}, "c": {"300 K": [0.073, 0.72, 6.6, 34], "600 K": [0.066, 0.65, 6.1, 31], "900 K": [0.057, 0.57, 5.3, 29]}}, "fermi_level_above_the_conduction_band_bottom_eV": {"300 K": [-0.06, 0.01, 0.12, 0.41], "600 K": [-0.18, -0.06, 0.1, 0.39], "900 K": [-0.33, -0.15, 0.06, 0.37]}, "conductivity_mass_in_electron_masses": {"300 K": [0.38, 0.39, 0.44, 0.59], "600 K": [0.43, 0.43, 0.46, 0.62], "900 K": [0.47, 0.47, 0.5, 0.66]}, "seebeck_mass_in_electron_masses": {"300 K": [0.57, 0.59, 0.66, 1.0], "600 K": [0.66, 0.67, 0.73, 1.1], "900 K": [0.76, 0.76, 0.81, 1.1]}, "highest_power_factor_over_relaxation_time_1e10_W_per_m_K2_s": {"300 K": 5.6, "600 K": 19, "900 K": 36}, "doping_at_that_power_factor_per_cm3": {"300 K": 4e+20, "600 K": 5e+20, "900 K": 5e+20}, "seebeck_coefficient_at_that_power_factor_microvolt_per_K": {"300 K": -48, "600 K": -88, "900 K": -118}, "with_a_coefficient_of_at_least_100_microvolt_per_K": {"highest_power_factor_over_relaxation_time_1e10_W_per_m_K2_s": {"300 K": 5.0, "600 K": 19}, "doping_at_that_power_factor_per_cm3": {"300 K": 5e+19, "600 K": 3e+20}, "seebeck_coefficient_at_that_power_factor_microvolt_per_K": {"300 K": -120, "600 K": -100}}, "gap_of_these_bands_eV": 3.52}, "ground_state": {"method": "r²SCAN+rVV10", "program": "dft", "energy_above_hull_meV_per_atom": 0, "magnetic_order": "none"}, "notes_on_the_results": {"notes": ["The bands have a gap of 3.52 eV, against a gap of 3.55 eV without spin–orbit coupling.", "Within 0.3 eV of their bottom, the conduction bands have minima at Γ (one valley), at the zone-boundary point k = (0, 0, 1) (one valley, 0.01 eV higher) and at the zone-boundary point k = (0, 0, 1) (one valley, 0.22 eV higher). Here k is in the reciprocal axes of the conventional cell. Valleys with a barrier of under 15 meV between them count as one. Where two bands cross, the interpolation can make the crossing look like a valley.", "The sums count the calculated bands' states within 1.2 eV of the band edges, with BoltzTraP2's limit on the Fermi function's argument (fd._FD_XMAX) set to 60. For the second set, our script finds the mean squared velocity at each energy in bins of 0.005 meV, on up to eight randomly shifted k-meshes.", "BoltzTraP2 interpolated the bands from 448 k-points that symmetry leaves distinct, and misses further points near the edges by about 1 meV. The crystal's lattice planes lie up to 8.7 Å apart, so each k-point near a band edge was put on a line of 16 across the zone, at right angles to those planes. As a check, the sums were repeated with lines of half as many, with other random shifts. That changes the given tables of Seebeck coefficients and conductivities by 3% or less, with a coefficient's size taken as at least 86 μV/K and at most 500.", "The highest power factor is sought among the dopings of 10¹⁷ to 10²¹ per cm³ that give the coefficient the carriers' own sign, and leave the Fermi level within 0.5 eV of the gap. At 300 and 600 K its coefficient is under 100 μV/K in size, so the carriers' own conduction of heat would leave a poor thermoelectric."]}, "run_times": {"this_property": ["r²SCAN single point (18 atoms, 24 k-points): 15 s on 4 vCPUs (AMD EPYC).", "r²SCAN single point (18 atoms, 128 k-points): 10 s on 16 vCPUs (AMD EPYC).", "r²SCAN single point with band energies (18 atoms, 24 k-points, bands at 58 k-points): 13 s on 16 vCPUs (AMD EPYC).", "r²SCAN single point with band energies (18 atoms, 24 k-points, bands at 16 k-points): 24 s on 4 vCPUs (AMD EPYC).", "r²SCAN+SOC single point with band energies, 3 runs (18 atoms, 24 k-points): from 11 s (bands at 9 k-points) to 44 s (bands at 67 k-points) on 16 vCPUs (AMD EPYC), summing to 80 s.", "r²SCAN+SOC single point with band energies, 2 runs (18 atoms, 24 k-points, bands at 190 k-points): 3.0 to 3.6 min each on 16 vCPUs (Intel Xeon).", "BoltzTraP2, band interpolation and Boltzmann transport, 2 runs (18 atoms, 18 bands): 19 s (223 irreducible k-points) and 21 s (448 irreducible k-points) on 4 vCPUs (AMD EPYC).", "BoltzTraP2, band interpolation and search for valleys (18 atoms, 18 bands, 74 irreducible k-points): 3 s on 4 vCPUs (AMD EPYC).", "Together these used 2.3 vCPU-hours."]}}